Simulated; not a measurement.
{"formula": "Cu6AuSi2", "space_group": "C2/m", "property": "orbital make-up of the electronic states", "method": {"name": "r²SCAN, with Löwdin's projections of the states", "program": "our DFT code", "known_error": "In our tests on 61 crystals, our DFT code and VASP agreed within 0.05 eV on a centre and 1 point on a share nine times in ten, but another choice of orbitals often changes a share by 10 to 60% of itself, and typically moves a centre by 0.1 eV, or by 0.3 for an early metal's d and 0.7 for a metal's p."}, "notes": ["Our DFT code projects the states on free atoms' orbitals, made orthogonal by Löwdin's method, and our own script averages over energy, so counts and shares are approximate.", "A shell's centre is the mean energy of the middle 80% of its filled states, over all its element's atoms, and its marks are the means around their 10% and 90% points. Its count includes its share of the bonds, so a formally empty shell has one too.", "Energies are from the Fermi level, and states are counted down to −12 eV, or −17 for Si 3p. A shell may have gaps between its marks, so its centre is a mean and needn't be a level. Weight in a distant band can pull a mark far out, and the centre too.", "Densities of states are of both spins, and are converged to about 5%, except beside narrow peaks and in dips. Those at the Fermi level are averaged over about 0.1 eV, so beside a steep edge they take in its tail.", "The rest of the states lies in shells that aren't named, such as most elements' outer s, or in no orbital, as between the atoms. Most metals' empty p shells aren't projected on, so their neighbours' counts and shares take in part of that weight.", "These states are calculated without spin–orbit coupling, which would split Au 5d."], "structure": {"cell": {"a": 8.363, "b": 3.968, "c": 7.174, "beta": 100.73}, "sites": [["Cu", "4i", 0.1467, 0, 0.5706], ["Cu", "4i", 0.2939, 0, 0.9207], ["Cu", "4i", 0.4611, 0, 0.6619], ["Au", "2a", 0, 0, 0], ["Si", "4i", 0.2391, 0, 0.2717]], "relaxed_in": "r²SCAN", "starting_structure": "a calculated one from the Alexandria database"}, "values": {"filled_shells": {"Cu 3d": {"electrons_per_atom": 9.7, "centre_eV": -3.39, "lower_mark_eV": -5.0, "upper_mark_eV": -2.2}, "Au 5d": {"electrons_per_atom": 9.7, "centre_eV": -5.17, "lower_mark_eV": -6.8, "upper_mark_eV": -2.8}, "Si 3p": {"electrons_per_atom": 3.5, "centre_eV": -4.27, "lower_mark_eV": -7.4, "upper_mark_eV": -0.6}}, "states_at_the_fermi_level_per_eV_per_atom": 0.25, "mean_states_per_eV_per_atom_in_ranges_from_the_fermi_level": {"−1.5 to 0 eV": 0.38, "−0.3 to 0 eV": 0.27, "0 to 0.3 eV": 0.23, "0 to 1.5 eV": 0.19}, "shares_at_the_fermi_level_percent": {"Si 3p": 37, "Cu 3d": 26, "Au 5d": 3, "the rest": 34}, "states_at_the_fermi_level_per_eV_per_atom_of_its_element": {"Cu 3d": 0.097, "Au 5d": 0.066, "Si 3p": 0.41}}, "ground_state": {"method": "r²SCAN", "program": "our DFT code", "energy_above_hull_meV_per_atom": 72, "magnetic_order": "none"}, "notes_on_the_results": {"notes": ["Within 1.5 eV of the Fermi level the density of states, per eV and atom and averaged over about 0.1 eV, is highest (0.47) at −1.30 eV. Within 1.5 eV of the Fermi level it is lowest (0.14) at +1.35 eV."]}, "run_times": {"this_property": ["Our DFT code, r²SCAN single point with density of states (9 atoms, 500 k-points, 3,240-point k-mesh for the density of states): 54 s on 16 vCPUs (AMD EPYC)."]}}